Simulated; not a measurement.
{"formula": "K4(O2)6Br", "space_group": "Im-3", "property": "effective masses", "method": {"name": "r²SCAN without spin–orbit coupling or phonons, as the bare bands' conductivity masses, averaged over each edge's carriers at 300 K", "program": "The DFT code and BoltzTraP2 26.3.1"}, "notes": ["The distance to the next band is the least at one k-point, among the states within 0.1 eV of the edge.", "The masses are averaged over magnetic domains.", "A density-of-states mass is that of one band with both spins which would hold as many carriers.", "The moments are held in their order, which a real crystal may have lost at 300 K. Another order, even of nearly the same energy, can halve or double a heavy mass.", "The remaining notes are on the crystal's structure and ground state.", "r²SCAN can choose the wrong magnetic order, or give one to a crystal that really has none."], "caution": "Some of these results are doubtful; see the notes after them.", "values": {"electron_mass_mₑ": 3.9, "electron_density_of_states_mass_mₑ": 2.1, "effective_density_of_conduction_states_at_300_K_per_cm3": 7.9e+19, "conduction_bottom_at": "H", "distance_to_the_next_conduction_band_of_its_spin_eV": 0.1, "distance_to_the_conduction_bottom_of_the_other_spin_eV": 0.09, "hole_mass_mₑ": 5.9, "hole_density_of_states_mass_mₑ": 4.9, "effective_density_of_valence_states_at_300_K_per_cm3": 2.8e+20, "valence_top_at": "H", "distance_to_the_next_valence_band_of_its_spin_eV": 0.0, "distance_to_the_valence_top_of_the_other_spin_eV": 0.01}, "structure": {"cell": {"a": 8.397}, "sites": [["K", "8c", 0.25, 0.25, 0.25], ["Br", "2a", 0, 0, 0], ["O", "24g", 0, 0.1212, 0.4249]], "relaxed_in": "r²SCAN", "starting_structure": "a calculated one from the Alexandria database"}, "ground_state": {"method": "r²SCAN", "program": "dft", "energy_above_hull_meV_per_atom": 39, "magnetic_order": "ferrimagnetic", "kind_of_order_is_decided_in_this_method": false}, "notes_on_the_results": {"notes": ["HSE06 puts the conduction bottom at Γ, so the electrons' masses may differ from these.", "The gap of these bands, 0.62 eV, is well under HSE06's, 1.46, so their edges may be other states than the real ones, or have other shapes.", "The remaining notes are on the crystal's structure and ground state.", "The magnetic order is undecided, since the lowest states are too close to rank with confidence.", "The gap depends on the order: in r²SCAN and on the same k-points, another state, with opposed spins and no net moment, has a gap that is 0.30 eV wider.", "Where a spin is spread over several atoms, as here, the gap in r²SCAN was typically about half of HSE06's in our tests."], "on_the_method": {"known_error": "We have no test on magnets or on bands as narrow as its electrons' and holes', whose masses depend strongly on the functional, and whose real carriers often hop as small polarons."}}, "run_times": {"this_property": ["r²SCAN single point with band energies, 4 runs (17 atoms, 6×6×6 k-mesh, spin-polarised): from 23 s (bands at 46 k-points) to 54 s (bands at 320 k-points) on 16 vCPUs (Intel Xeon), summing to 2.5 min.", "BoltzTraP2, band interpolation and Boltzmann transport (17 atoms, 9 bands, 210 irreducible k-points): 6 s on 4 vCPUs (AMD EPYC).", "Together these used 40 vCPU-minutes."]}}